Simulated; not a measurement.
{"series": "Core levels of the products of the adsorption of BCl3 on the metals, nitrides and oxides that meet in selective deposition", "what_changes": "the surface", "about": "These values are gathered from the members' own records, and the series may have further members that aren't given here. A pair of members is compared in the methods that have both. The methods disagree on it if two put it in opposite orders, each by more than any stated margin, and it's otherwise too close to tell if one is within that margin. Signs are counted likewise. A percentage is null where the mean size is within the margin. Agreement between methods doesn't show that they're right.", "quantities": [{"quantity": "B 1s binding energy from the Fermi level, in eV", "methods_and_checks": ["Plane-wave PAW DFT in VASP 6.6.1, as the difference of total energies with and without a core hole, corrected on a surface for the hole's periodic images. Each functional takes the same structure, which r²SCAN+rVV10 in our DFT code relaxed, mostly from a learned potential's proposal. Each element's binding energies are tied to one measured line, so the functionals' agreement on their size shows little, and it's their changes between members that test them. The runs have a frozen core, and on our test molecules r²SCAN's 2p shifts of Al, Si, P and S were on average 6 to 7% larger than all-electron PySCF's, by up to 0.6 eV, and some metals' were off by as large a share or more. A small shift whose initial- and final-state parts nearly cancel can be off by a larger one. A member with unlike atoms of an element gives the sort that its note names. Unless the quantity names an element, that atom can be of another element from one member to the next, as the one that binds comes first. Outside metals each face has its own zero, its vacuum level, so a change of binding energy between faces includes that of their potentials, and spectra wouldn't show it as it stands. Members can differ in their site and coverage, and their own records have the known errors."], "members": [{"member": "bare Co(0001)", "note": "1s of B in BCl, bonded to Cl, and to 3 Co of the surface; its sort is unchecked against measurements", "r²SCAN": 189.07, "RPBE": 189.36, "PBEsol": 189.38}, {"member": "bare Ru(0001)", "note": "1s of B in BCl2, bonded to 2 Cl, and to 3 Ru of the surface; its sort is unchecked against measurements", "r²SCAN": 190.03, "RPBE": 190.36, "PBEsol": 190.36}, {"member": "Ru(0001), with a quarter layer of O in hcp hollows (2×2)", "note": "1s of B in BCl2, bonded to 2 Cl, and to O of the surface; its sort is unchecked against measurements", "r²SCAN": 191.42, "RPBE": 191.52, "PBEsol": 191.43}, {"member": "bare Mo(110)", "note": "1s of B in BCl, bonded to Cl, and to 4 Mo of the surface; its sort is unchecked against measurements", "r²SCAN": 188.39, "RPBE": 188.81, "PBEsol": 188.85}, {"member": "Mo(110), with half a layer of O in threefold hollows (2×1)", "note": "1s of B in BCl2, bonded to 2 Cl, and to O of the surface; its sort is unchecked against measurements", "r²SCAN": 192.03, "RPBE": 192.05, "PBEsol": 191.98}, {"member": "bare W(110)", "note": "1s of B in BCl, bonded to Cl, and to 4 W of the surface; its sort is unchecked against measurements", "r²SCAN": 188.23, "RPBE": 188.67, "PBEsol": 188.72}], "agreement": {"margin": 0.1, "all methods": {"on_each_member's_sign": {"agree": 6, "disagree": 0}, "on_each_pair's_order": {"agree": 15, "disagree": 0}}, "RPBE against r²SCAN": {"on_each_member's_sign": {"agree": 6, "disagree": 0}, "on_each_pair's_order": {"agree": 15, "disagree": 0}, "mean_difference": 0.267, "mean_absolute_difference_as_percent_of_the_mean_size": 0.1, "mean_absolute_difference_in_changes_between_members_as_percent_of_their_mean_size": 10.7}, "PBEsol against r²SCAN": {"on_each_member's_sign": {"agree": 6, "disagree": 0}, "on_each_pair's_order": {"agree": 15, "disagree": 0}, "mean_difference": 0.258, "mean_absolute_difference_as_percent_of_the_mean_size": 0.1, "mean_absolute_difference_in_changes_between_members_as_percent_of_their_mean_size": 14.0}}}, {"quantity": "shift from free BCl3's B bonded to 3 Cl, in eV", "methods_and_checks": ["Plane-wave PAW DFT in VASP 6.6.1, as the difference of total energies with and without a core hole, corrected on a surface for the hole's periodic images. Each functional takes the same structure, which r²SCAN+rVV10 in our DFT code relaxed, mostly from a learned potential's proposal. Each element's binding energies are tied to one measured line, so the functionals' agreement on their size shows little, and it's their changes between members that test them. The runs have a frozen core, and on our test molecules r²SCAN's 2p shifts of Al, Si, P and S were on average 6 to 7% larger than all-electron PySCF's, by up to 0.6 eV, and some metals' were off by as large a share or more. A small shift whose initial- and final-state parts nearly cancel can be off by a larger one. A member with unlike atoms of an element gives the sort that its note names. Unless the quantity names an element, that atom can be of another element from one member to the next, as the one that binds comes first. Outside metals each face has its own zero, its vacuum level, so a change of binding energy between faces includes that of their potentials, and spectra wouldn't show it as it stands. Members can differ in their site and coverage, and their own records have the known errors."], "members": [{"member": "bare Co(0001)", "note": "1s of B in BCl, bonded to Cl, and to 3 Co of the surface; counted from free BCl3's B bonded to 3 Cl; its sort is unchecked against measurements", "r²SCAN": -5.9, "RPBE": -5.84, "PBEsol": -5.5}, {"member": "bare Ru(0001)", "note": "1s of B in BCl2, bonded to 2 Cl, and to 3 Ru of the surface; counted from free BCl3's B bonded to 3 Cl; its sort is unchecked against measurements", "r²SCAN": -4.9, "RPBE": -4.75, "PBEsol": -4.45}, {"member": "Ru(0001), with a quarter layer of O in hcp hollows (2×2)", "note": "1s of B in BCl2, bonded to 2 Cl, and to O of the surface; counted from free BCl3's B bonded to 3 Cl; its sort is unchecked against measurements", "r²SCAN": -3.35, "RPBE": -3.44, "PBEsol": -3.25}, {"member": "bare Mo(110)", "note": "1s of B in BCl, bonded to Cl, and to 4 Mo of the surface; counted from free BCl3's B bonded to 3 Cl; its sort is unchecked against measurements", "r²SCAN": -6.96, "RPBE": -6.72, "PBEsol": -6.39}, {"member": "Mo(110), with half a layer of O in threefold hollows (2×1)", "note": "1s of B in BCl2, bonded to 2 Cl, and to O of the surface; counted from free BCl3's B bonded to 3 Cl; its sort is unchecked against measurements", "r²SCAN": -2.86, "RPBE": -3.03, "PBEsol": -2.85}, {"member": "bare W(110)", "note": "1s of B in BCl, bonded to Cl, and to 4 W of the surface; counted from free BCl3's B bonded to 3 Cl; its sort is unchecked against measurements", "r²SCAN": -6.84, "RPBE": -6.63, "PBEsol": -6.35}, {"member": "amorphous SiO₂ with 4.1 Si–CH₃ per nm²", "note": "1s of B in BCl2, bonded to 2 Cl, and to C of the surface; counted from free BCl3's B bonded to 3 Cl; its sort is unchecked against measurements", "r²SCAN": -2.3, "HSE06": -2.31, "PBEsol": -2.26}, {"member": "α-cristobalite SiO₂(101) with 2.4 OSiMe₃ and 2.4 OH per nm²", "note": "1s of B in BCl2, bonded to 2 Cl, and to C of the surface; counted from free BCl3's B bonded to 3 Cl; its own record has a doubt; its sort is unchecked against measurements. Its energy was slow to settle, probably as electrons drifted into a level that the hole pulls down, so every functional's value may include some or all of that transfer.", "r²SCAN": -2.65, "HSE06": -2.65, "PBEsol": -2.62}], "agreement": {"margin": 0.1, "all methods": {"on_each_member's_sign": {"agree": 8, "disagree": 0}, "on_each_pair's_order": {"agree": 27, "disagree": 0, "too_close_to_tell": 1}}, "PBEsol against r²SCAN": {"on_each_member's_sign": {"agree": 8, "disagree": 0}, "on_each_pair's_order": {"agree": 27, "disagree": 0, "too_close_to_tell": 1}, "mean_difference": 0.261, "mean_absolute_difference_as_percent_of_the_mean_size": 5.8, "mean_absolute_difference_in_changes_between_members_as_percent_of_their_mean_size": 12.1}, "RPBE against r²SCAN": {"on_each_member's_sign": {"agree": 6, "disagree": 0}, "on_each_pair's_order": {"agree": 14, "disagree": 0, "too_close_to_tell": 1}, "mean_difference": 0.0667, "mean_absolute_difference_as_percent_of_the_mean_size": 3.0, "mean_absolute_difference_in_changes_between_members_as_percent_of_their_mean_size": 9.5}, "HSE06 against r²SCAN": {"on_each_member's_sign": {"agree": 2, "disagree": 0}, "on_each_pair's_order": {"agree": 1, "disagree": 0}, "mean_difference": -0.005, "mean_absolute_difference_as_percent_of_the_mean_size": 0.2, "mean_absolute_difference_in_changes_between_members_as_percent_of_their_mean_size": 2.9}}}, {"quantity": "Cl 2p3/2 binding energy from the Fermi level, in eV", "methods_and_checks": ["Plane-wave PAW DFT in VASP 6.6.1, as the difference of total energies with and without a core hole, corrected on a surface for the hole's periodic images. Each functional takes the same structure, which r²SCAN+rVV10 in our DFT code relaxed, mostly from a learned potential's proposal. Each element's binding energies are tied to one measured line, so the functionals' agreement on their size shows little, and it's their changes between members that test them. The runs have a frozen core, and on our test molecules r²SCAN's 2p shifts of Al, Si, P and S were on average 6 to 7% larger than all-electron PySCF's, by up to 0.6 eV, and some metals' were off by as large a share or more. A small shift whose initial- and final-state parts nearly cancel can be off by a larger one. A member with unlike atoms of an element gives the sort that its note names. Unless the quantity names an element, that atom can be of another element from one member to the next, as the one that binds comes first. Outside metals each face has its own zero, its vacuum level, so a change of binding energy between faces includes that of their potentials, and spectra wouldn't show it as it stands. Members can differ in their site and coverage, and their own records have the known errors."], "members": [{"member": "bare Co(0001)", "note": "2p3/2 of Cl, bonded to 3 Co of the surface; its sort is unchecked against measurements", "r²SCAN": 198.65, "RPBE": 198.67, "PBEsol": 198.7}, {"member": "bare Ru(0001)", "note": "2p3/2 of Cl, bonded to 3 Ru of the surface; its sort is unchecked against measurements", "r²SCAN": 198.8, "RPBE": 198.88, "PBEsol": 198.93}, {"member": "Ru(0001), with a quarter layer of O in hcp hollows (2×2)", "note": "2p3/2 of Cl, bonded to 3 Ru of the surface; its sort is unchecked against measurements", "r²SCAN": 198.77, "RPBE": 198.84, "PBEsol": 198.9}, {"member": "bare Mo(110)", "note": "2p3/2 of Cl, bonded to 3 Mo of the surface; its sort is unchecked against measurements", "r²SCAN": 199.36, "RPBE": 199.4, "PBEsol": 199.45}, {"member": "Mo(110), with half a layer of O in threefold hollows (2×1)", "note": "2p3/2 of Cl, bonded to 3 Mo of the surface; its sort is unchecked against measurements", "r²SCAN": 198.92, "RPBE": 198.98, "PBEsol": 199.03}, {"member": "bare W(110)", "note": "2p3/2 of Cl, bonded to 3 W of the surface; its sort is unchecked against measurements", "r²SCAN": 199.55, "RPBE": 199.61, "PBEsol": 199.65}], "agreement": {"margin": 0.1, "all methods": {"on_each_member's_sign": {"agree": 6, "disagree": 0}, "on_each_pair's_order": {"agree": 13, "disagree": 0, "too_close_to_tell": 2}}, "RPBE against r²SCAN": {"on_each_member's_sign": {"agree": 6, "disagree": 0}, "on_each_pair's_order": {"agree": 13, "disagree": 0, "too_close_to_tell": 2}, "mean_difference": 0.055, "mean_absolute_difference_as_percent_of_the_mean_size": 0.0, "mean_absolute_difference_in_changes_between_members_as_percent_of_their_mean_size": 6.1}, "PBEsol against r²SCAN": {"on_each_member's_sign": {"agree": 6, "disagree": 0}, "on_each_pair's_order": {"agree": 13, "disagree": 0, "too_close_to_tell": 2}, "mean_difference": 0.102, "mean_absolute_difference_as_percent_of_the_mean_size": 0.1, "mean_absolute_difference_in_changes_between_members_as_percent_of_their_mean_size": 8.3}}}, {"quantity": "shift from free BCl3's Cl bonded to B, in eV", "methods_and_checks": ["Plane-wave PAW DFT in VASP 6.6.1, as the difference of total energies with and without a core hole, corrected on a surface for the hole's periodic images. Each functional takes the same structure, which r²SCAN+rVV10 in our DFT code relaxed, mostly from a learned potential's proposal. Each element's binding energies are tied to one measured line, so the functionals' agreement on their size shows little, and it's their changes between members that test them. The runs have a frozen core, and on our test molecules r²SCAN's 2p shifts of Al, Si, P and S were on average 6 to 7% larger than all-electron PySCF's, by up to 0.6 eV, and some metals' were off by as large a share or more. A small shift whose initial- and final-state parts nearly cancel can be off by a larger one. A member with unlike atoms of an element gives the sort that its note names. Unless the quantity names an element, that atom can be of another element from one member to the next, as the one that binds comes first. Outside metals each face has its own zero, its vacuum level, so a change of binding energy between faces includes that of their potentials, and spectra wouldn't show it as it stands. Members can differ in their site and coverage, and their own records have the known errors."], "members": [{"member": "bare Co(0001)", "note": "2p3/2 of Cl, bonded to 3 Co of the surface; counted from free BCl3's Cl bonded to B; its sort is unchecked against measurements", "r²SCAN": -3.21, "RPBE": -3.33, "PBEsol": -3.07}, {"member": "bare Ru(0001)", "note": "2p3/2 of Cl, bonded to 3 Ru of the surface; counted from free BCl3's Cl bonded to B; its sort is unchecked against measurements", "r²SCAN": -3.03, "RPBE": -3.04, "PBEsol": -2.76}, {"member": "Ru(0001), with a quarter layer of O in hcp hollows (2×2)", "note": "2p3/2 of Cl, bonded to 3 Ru of the surface; counted from free BCl3's Cl bonded to B; its sort is unchecked against measurements", "r²SCAN": -2.9, "RPBE": -2.92, "PBEsol": -2.66}, {"member": "bare Mo(110)", "note": "2p3/2 of Cl, bonded to 3 Mo of the surface; counted from free BCl3's Cl bonded to B; its sort is unchecked against measurements", "r²SCAN": -2.88, "RPBE": -2.93, "PBEsol": -2.68}, {"member": "Mo(110), with half a layer of O in threefold hollows (2×1)", "note": "2p3/2 of Cl, bonded to 3 Mo of the surface; counted from free BCl3's Cl bonded to B; its sort is unchecked against measurements", "r²SCAN": -2.86, "RPBE": -2.9, "PBEsol": -2.68}, {"member": "bare W(110)", "note": "2p3/2 of Cl, bonded to 3 W of the surface; counted from free BCl3's Cl bonded to B; its sort is unchecked against measurements", "r²SCAN": -2.41, "RPBE": -2.49, "PBEsol": -2.3}, {"member": "amorphous SiO₂ with 4.1 Si–CH₃ per nm²", "note": "2p3/2 of Cl, bonded to Si of the surface; counted from free BCl3's Cl bonded to B; its sort is unchecked against measurements", "r²SCAN": -1.99, "HSE06": -2.02, "PBEsol": -2.03}, {"member": "α-cristobalite SiO₂(101) with 2.4 OSiMe₃ and 2.4 OH per nm²", "note": "2p3/2 of Cl, bonded to Si of the surface; counted from free BCl3's Cl bonded to B; its sort is unchecked against measurements", "r²SCAN": -2.43, "HSE06": -2.48, "PBEsol": -2.48}], "agreement": {"margin": 0.1, "all methods": {"on_each_member's_sign": {"agree": 8, "disagree": 0}, "on_each_pair's_order": {"agree": 21, "disagree": 0, "too_close_to_tell": 7}}, "PBEsol against r²SCAN": {"on_each_member's_sign": {"agree": 8, "disagree": 0}, "on_each_pair's_order": {"agree": 21, "disagree": 0, "too_close_to_tell": 7}, "mean_difference": 0.131, "mean_absolute_difference_as_percent_of_the_mean_size": 5.7, "mean_absolute_difference_in_changes_between_members_as_percent_of_their_mean_size": 30.2}, "RPBE against r²SCAN": {"on_each_member's_sign": {"agree": 6, "disagree": 0}, "on_each_pair's_order": {"agree": 12, "disagree": 0, "too_close_to_tell": 3}, "mean_difference": -0.0533, "mean_absolute_difference_as_percent_of_the_mean_size": 1.9, "mean_absolute_difference_in_changes_between_members_as_percent_of_their_mean_size": 16.3}, "HSE06 against r²SCAN": {"on_each_member's_sign": {"agree": 2, "disagree": 0}, "on_each_pair's_order": {"agree": 1, "disagree": 0}, "mean_difference": -0.04, "mean_absolute_difference_as_percent_of_the_mean_size": 1.8, "mean_absolute_difference_in_changes_between_members_as_percent_of_their_mean_size": 4.5}}}, {"quantity": "shift from the substrate's own line, of a surface atom that the species has changed, in eV", "methods_and_checks": ["Plane-wave PAW DFT in VASP 6.6.1, as the difference of total energies with and without a core hole, corrected on a surface for the hole's periodic images. Each functional takes the same structure, which r²SCAN+rVV10 in our DFT code relaxed, mostly from a learned potential's proposal. Each element's binding energies are tied to one measured line, so the functionals' agreement on their size shows little, and it's their changes between members that test them. The runs have a frozen core, and on our test molecules r²SCAN's 2p shifts of Al, Si, P and S were on average 6 to 7% larger than all-electron PySCF's, by up to 0.6 eV, and some metals' were off by as large a share or more. A small shift whose initial- and final-state parts nearly cancel can be off by a larger one. A member with unlike atoms of an element gives the sort that its note names. Unless the quantity names an element, that atom can be of another element from one member to the next, as the one that binds comes first. Outside metals each face has its own zero, its vacuum level, so a change of binding energy between faces includes that of their potentials, and spectra wouldn't show it as it stands. Members can differ in their site and coverage, and their own records have the known errors."], "members": [{"member": "bare Co(0001)", "note": "2p3/2 of surface Co bonded to 9 Co, and to B of the species; its own record has a doubt; its sort is unchecked against measurements", "r²SCAN": -0.02, "RPBE": -0.1, "PBEsol": -0.13}, {"member": "bare Ru(0001)", "note": "3d5/2 of surface Ru bonded to 9 Ru, and to B of the species; its sort is unchecked against measurements", "r²SCAN": -0.41, "RPBE": -0.39, "PBEsol": -0.4}, {"member": "Ru(0001), with a quarter layer of O in hcp hollows (2×2)", "note": "3d5/2 of surface Ru bonded to 9 Ru, and to Cl of the species; its sort is unchecked against measurements", "r²SCAN": -0.32, "RPBE": -0.29, "PBEsol": -0.26}, {"member": "bare Mo(110)", "note": "3d5/2 of surface Mo bonded to 10 Mo, and to B and Cl of the species; its sort is unchecked against measurements", "r²SCAN": -0.16, "RPBE": -0.17, "PBEsol": -0.18}, {"member": "Mo(110), with half a layer of O in threefold hollows (2×1)", "note": "3d5/2 of surface Mo bonded to O and 10 Mo, and to Cl of the species; its sort is unchecked against measurements", "r²SCAN": 0.15, "RPBE": 0.12, "PBEsol": 0.12}, {"member": "bare W(110)", "note": "4f7/2 of surface W bonded to 10 W, and to B of the species; its sort is unchecked against measurements", "r²SCAN": -0.36, "RPBE": -0.35, "PBEsol": -0.34}, {"member": "amorphous SiO₂ with 4.1 Si–CH₃ per nm²", "note": "2p3/2 of surface Si bonded to 2 O and C, and to Cl of the species; its sort is unchecked against measurements", "r²SCAN": -0.57, "HSE06": -0.56, "PBEsol": -0.51}, {"member": "α-cristobalite SiO₂(101) with 2.4 OSiMe₃ and 2.4 OH per nm²", "note": "2p3/2 of surface Si bonded to O and 2 C, and to Cl of the species; its sort is unchecked against measurements", "r²SCAN": -1.16, "HSE06": -1.16, "PBEsol": -1.03}], "agreement": {"margin": 0.1, "all methods": {"on_each_member's_sign": {"agree": 7, "disagree": 0, "too_close_to_tell": 1}, "on_each_pair's_order": {"agree": 23, "disagree": 0, "too_close_to_tell": 5}}, "PBEsol against r²SCAN": {"on_each_member's_sign": {"agree": 7, "disagree": 0, "too_close_to_tell": 1}, "on_each_pair's_order": {"agree": 23, "disagree": 0, "too_close_to_tell": 5}, "mean_difference": 0.015, "mean_absolute_difference_as_percent_of_the_mean_size": 14.0, "mean_absolute_difference_in_changes_between_members_as_percent_of_their_mean_size": 18.7}, "RPBE against r²SCAN": {"on_each_member's_sign": {"agree": 5, "disagree": 0, "too_close_to_tell": 1}, "on_each_pair's_order": {"agree": 11, "disagree": 0, "too_close_to_tell": 4}, "mean_difference": -0.01, "mean_absolute_difference_as_percent_of_the_mean_size": 12.7, "mean_absolute_difference_in_changes_between_members_as_percent_of_their_mean_size": 18.1}, "HSE06 against r²SCAN": {"on_each_member's_sign": {"agree": 2, "disagree": 0}, "on_each_pair's_order": {"agree": 1, "disagree": 0}, "mean_difference": 0.005, "mean_absolute_difference_as_percent_of_the_mean_size": 0.6, "mean_absolute_difference_in_changes_between_members_as_percent_of_their_mean_size": 1.7}}}, {"quantity": "B 1s binding energy from the clean face's vacuum level, in eV", "methods_and_checks": ["Plane-wave PAW DFT in VASP 6.6.1, as the difference of total energies with and without a core hole, corrected on a surface for the hole's periodic images. Each functional takes the same structure, which r²SCAN+rVV10 in our DFT code relaxed, mostly from a learned potential's proposal. Each element's binding energies are tied to one measured line, so the functionals' agreement on their size shows little, and it's their changes between members that test them. The runs have a frozen core, and on our test molecules r²SCAN's 2p shifts of Al, Si, P and S were on average 6 to 7% larger than all-electron PySCF's, by up to 0.6 eV, and some metals' were off by as large a share or more. A small shift whose initial- and final-state parts nearly cancel can be off by a larger one. A member with unlike atoms of an element gives the sort that its note names. Unless the quantity names an element, that atom can be of another element from one member to the next, as the one that binds comes first. Outside metals each face has its own zero, its vacuum level, so a change of binding energy between faces includes that of their potentials, and spectra wouldn't show it as it stands. Members can differ in their site and coverage, and their own records have the known errors."], "members": [{"member": "amorphous SiO₂ with 4.1 Si–CH₃ per nm²", "note": "1s of B in BCl2, bonded to 2 Cl, and to C of the surface; its sort is unchecked against measurements", "r²SCAN": 197.68, "HSE06": 197.67, "PBEsol": 197.72}, {"member": "α-cristobalite SiO₂(101) with 2.4 OSiMe₃ and 2.4 OH per nm²", "note": "1s of B in BCl2, bonded to 2 Cl, and to C of the surface; its own record has a doubt; its sort is unchecked against measurements. Its energy was slow to settle, probably as electrons drifted into a level that the hole pulls down, so every functional's value may include some or all of that transfer.", "r²SCAN": 197.33, "HSE06": 197.33, "PBEsol": 197.36}], "agreement": {"margin": 0.1, "all methods": {"on_each_member's_sign": {"agree": 2, "disagree": 0}, "on_each_pair's_order": {"agree": 1, "disagree": 0}}, "HSE06 against r²SCAN": {"on_each_member's_sign": {"agree": 2, "disagree": 0}, "on_each_pair's_order": {"agree": 1, "disagree": 0}, "mean_difference": -0.005, "mean_absolute_difference_as_percent_of_the_mean_size": 0.0, "mean_absolute_difference_in_changes_between_members_as_percent_of_their_mean_size": 2.9}, "PBEsol against r²SCAN": {"on_each_member's_sign": {"agree": 2, "disagree": 0}, "on_each_pair's_order": {"agree": 1, "disagree": 0}, "mean_difference": 0.035, "mean_absolute_difference_as_percent_of_the_mean_size": 0.0, "mean_absolute_difference_in_changes_between_members_as_percent_of_their_mean_size": 2.9}}}, {"quantity": "Cl 2p3/2 binding energy from the clean face's vacuum level, in eV", "methods_and_checks": ["Plane-wave PAW DFT in VASP 6.6.1, as the difference of total energies with and without a core hole, corrected on a surface for the hole's periodic images. Each functional takes the same structure, which r²SCAN+rVV10 in our DFT code relaxed, mostly from a learned potential's proposal. Each element's binding energies are tied to one measured line, so the functionals' agreement on their size shows little, and it's their changes between members that test them. The runs have a frozen core, and on our test molecules r²SCAN's 2p shifts of Al, Si, P and S were on average 6 to 7% larger than all-electron PySCF's, by up to 0.6 eV, and some metals' were off by as large a share or more. A small shift whose initial- and final-state parts nearly cancel can be off by a larger one. A member with unlike atoms of an element gives the sort that its note names. Unless the quantity names an element, that atom can be of another element from one member to the next, as the one that binds comes first. Outside metals each face has its own zero, its vacuum level, so a change of binding energy between faces includes that of their potentials, and spectra wouldn't show it as it stands. Members can differ in their site and coverage, and their own records have the known errors."], "members": [{"member": "amorphous SiO₂ with 4.1 Si–CH₃ per nm²", "note": "2p3/2 of Cl, bonded to Si of the surface; its sort is unchecked against measurements", "r²SCAN": 204.89, "HSE06": 204.87, "PBEsol": 204.84}, {"member": "α-cristobalite SiO₂(101) with 2.4 OSiMe₃ and 2.4 OH per nm²", "note": "2p3/2 of Cl, bonded to Si of the surface; its sort is unchecked against measurements", "r²SCAN": 204.44, "HSE06": 204.41, "PBEsol": 204.39}], "agreement": {"margin": 0.1, "all methods": {"on_each_member's_sign": {"agree": 2, "disagree": 0}, "on_each_pair's_order": {"agree": 1, "disagree": 0}}, "HSE06 against r²SCAN": {"on_each_member's_sign": {"agree": 2, "disagree": 0}, "on_each_pair's_order": {"agree": 1, "disagree": 0}, "mean_difference": -0.025, "mean_absolute_difference_as_percent_of_the_mean_size": 0.0, "mean_absolute_difference_in_changes_between_members_as_percent_of_their_mean_size": 2.2}, "PBEsol against r²SCAN": {"on_each_member's_sign": {"agree": 2, "disagree": 0}, "on_each_pair's_order": {"agree": 1, "disagree": 0}, "mean_difference": -0.05, "mean_absolute_difference_as_percent_of_the_mean_size": 0.0, "mean_absolute_difference_in_changes_between_members_as_percent_of_their_mean_size": 0.0}}}]}